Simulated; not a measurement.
{"formula": "Al7C3N3", "space_group": "P6_3mc", "property": "orbital make-up of the electronic states", "method": {"name": "r²SCAN, with Löwdin's projections of the states", "program": "our DFT code", "known_error": "In our tests on 61 crystals, our DFT code and VASP agreed within 0.05 eV on a centre and 1 point on a share nine times in ten, but another choice of orbitals often changes a share by 10 to 60% of itself, and typically moves a centre by 0.1 eV, or by 0.3 for an early metal's d and 0.7 for a metal's p."}, "notes": ["Our DFT code projects the states on free atoms' orbitals, made orthogonal by Löwdin's method, and our own script averages over energy, so counts and shares are approximate.", "A shell's centre is the mean energy of the middle 80% of its filled states, over all its element's atoms, and its marks are the means around their 10% and 90% points. Its count includes its share of the bonds, so a formally empty shell has one too.", "Energies are from the Fermi level, and states are counted down to −12 eV. A shell may have gaps between its marks, so its centre is a mean and needn't be a level. Weight in a distant band can pull a mark far out, and the centre too.", "Densities of states are of both spins, and are converged to about 5%, except beside narrow peaks and in dips. Those at the Fermi level are averaged over about 0.1 eV, so beside a steep edge they take in its tail.", "The rest of the states lies in shells that aren't named, such as most elements' outer s, or in no orbital, as between the atoms."], "caution": "Some of these results are doubtful; see the notes after them.", "values": {"filled_shells": {"Al 3p": {"electrons_per_atom": 1.1, "centre_eV": -5.76, "lower_mark_eV": -10.7, "upper_mark_eV": -1.9}, "C 2p": {"electrons_per_atom": 3.9, "centre_eV": -3.64, "lower_mark_eV": -7.5, "upper_mark_eV": -1.0}, "N 2p": {"electrons_per_atom": 4.5, "centre_eV": -5.19, "lower_mark_eV": -7.6, "upper_mark_eV": -3.3}}, "states_at_the_fermi_level_per_eV_per_atom": 0.097, "mean_states_per_eV_per_atom_in_ranges_from_the_fermi_level": {"−1.5 to 0 eV": 0.16, "−0.3 to 0 eV": 0.097, "0 to 0.3 eV": 0.06, "0 to 1.5 eV": 0.065}, "shares_at_the_fermi_level_percent": {"C 2p": 62, "Al 3p": 20, "N 2p": 2, "the rest": 16}, "states_at_the_fermi_level_per_eV_per_atom_of_its_element": {"Al 3p": 0.036, "C 2p": 0.26, "N 2p": 0.01}}, "structure": {"cell": {"a": 3.232, "c": 31.858}, "sites": [["Al", "2a", 0, 0, 0], ["Al", "2a", 0, 0, 0.1302], ["Al", "2a", 0, 0, 0.2807], ["Al", "2b", "1/3", "2/3", 0.0726], ["Al", "2b", "1/3", "2/3", 0.2019], ["Al", "2b", "1/3", "2/3", 0.3589], ["Al", "2b", "1/3", "2/3", 0.9206], ["C", "2a", 0, 0, 0.0601], ["C", "2a", 0, 0, 0.3888], ["C", "2b", "1/3", "2/3", 0.1409], ["N", "2a", 0, 0, 0.2231], ["N", "2b", "1/3", "2/3", 0.3012], ["N", "2b", "1/3", "2/3", 0.9773]], "relaxed_in": "r²SCAN", "starting_structure": "a measured one from the Crystallography Open Database"}, "ground_state": {"method": "r²SCAN", "program": "our DFT code", "energy_above_hull_meV_per_atom": 110, "magnetic_order": "none"}, "notes_on_the_results": {"notes": ["What a shell has below the lowest energy that is counted, as in the 2s bands of N, O and F, is left out, so its count can be short. That limit may run through a band here, so the marks and centres of Al 3p may depend on it.", "Within 1.5 eV of the Fermi level the density of states, per eV and atom and averaged over about 0.1 eV, is highest (0.27) at the lower end of that range. Within 1.5 eV of the Fermi level it is lowest (0.038) at +0.30 eV."]}, "run_times": {"this_property": ["Our DFT code, r²SCAN single point with density of states (26 atoms, 507 k-points, 1,587-point k-mesh for the density of states): 29 s on 16 vCPUs (AMD EPYC)."]}}